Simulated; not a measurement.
{"formula": "K2TcOCl5", "space_group": "Pnma", "property": "effective masses", "method": {"name": "r²SCAN+rVV10 without spin–orbit coupling or phonons, as the bare bands' conductivity masses, averaged over each edge's carriers at 300 K", "program": "The DFT code and BoltzTraP2 26.3.1"}, "notes": ["A carrier's mass is the harmonic mean over directions.", "The distance to the next band is the least at one k-point, among the states within 0.1 eV of the edge.", "Values are capped at 50 mₑ. A heavier mass is only rough, and the interpolation's noise can make it far too light."], "caution": "Some of these results are doubtful; see the notes after them.", "values": {"electron_mass_mₑ": 4.0, "electron_masses_by_direction_mₑ": {"along b": 1.4, "along a": 25, "along c": "over 50"}, "electron_density_of_states_mass_mₑ": 8.0, "effective_density_of_conduction_states_at_300_K_per_cm3": 5.7e+20, "conduction_bottom_at": "Γ", "distance_to_the_next_conduction_band_eV": 0.0, "hole_mass_mₑ": 8.7, "hole_masses_by_direction_mₑ": {"along b": 3.2, "along a": 41, "along c": "over 50"}, "hole_density_of_states_mass_mₑ": 9.7, "effective_density_of_valence_states_at_300_K_per_cm3": 7.6e+20, "valence_top_at": "Γ", "distance_to_the_next_valence_band_eV": 0.0}, "structure": {"cell": {"a": 12.925, "b": 9.872, "c": 6.673}, "sites": [["K", "8d", 0.1434, 0.0007, 0.166], ["Tc", "4c", 0.408, 0.25, 0.1629], ["O", "4c", 0.0062, 0.25, 0.4913], ["Cl", "4c", 0.2501, 0.25, 0.3958], ["Cl", "4c", 0.2764, 0.25, 0.9148], ["Cl", "4c", 0.5, 0.25, 0.4717], ["Cl", "8d", 0.1058, 0.5099, 0.6841]], "relaxed_in": "r²SCAN+rVV10", "starting_structure": "a calculated one from the Materials Project"}, "ground_state": {"method": "r²SCAN+rVV10", "program": "dft", "energy_above_hull_meV_per_atom": 50, "magnetic_order": "none"}, "notes_on_the_results": {"notes": ["Electrons, whose edge lies at Γ: 1.45 mₑ along b, 24.9 along a and 74 along c, with a harmonic mean of 4.03. Their density-of-states mass, with all bands and valleys, is 8.00 mₑ. At the edge's own wavevector, the next band lies 0.06 eV higher. Among the states within 0.1 eV of the edge, that vertical distance falls to zero.", "Holes, whose edge lies at Γ: 3.24 mₑ along b, 40.7 along a and 93 along c, with a harmonic mean of 8.71. Their density-of-states mass, with all bands and valleys, is 9.68 mₑ. At the edge's own wavevector, the next band lies 0.04 eV lower. Among the states within 0.1 eV of the edge, that vertical distance falls to zero.", "The gap of these bands, 0.87 eV, is well under HSE06's with spin–orbit coupling, 2.29, so their edges may be other states than the real ones, or have other shapes.", "The remaining notes are on the crystal's structure and ground state.", "At its size, the gap in r²SCAN+rVV10 is typically 20 to 40% too narrow, by our tests, and can be under half the real one."], "on_the_method": {"known_error": "We have no test on bands as narrow as its electrons' and holes', whose masses depend strongly on the functional, and whose real carriers often hop as small polarons."}}, "run_times": {"this_property": ["r²SCAN+rVV10 single point with band energies, 5 runs (36 atoms, 36 k-points): from 21 s (bands at 20 k-points) to 1.9 min (bands at 320 k-points) on 16 vCPUs (AMD EPYC), summing to 6.0 min.", "BoltzTraP2, band interpolation and Boltzmann transport (36 atoms, 12 bands, 361 irreducible k-points): 6 s on 4 vCPUs (Intel Xeon).", "Together these used 96 vCPU-minutes."]}}